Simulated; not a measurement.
{"formula": "C14H11BrN2O4", "space_group": "P-1", "property": "Bader charges", "method": {"name": "r²SCAN+rVV10, with Bader's analysis of the density", "program": "our DFT code", "known_error": "In our tests on over 100 crystals, our DFT code's and VASP's mean charges of an element differed by 0.01 e in the median, and by about 0.3 e at most, in perchlorates, where our DFT code's match a calculation with all the electrons."}, "notes": ["Sites are numbered by element in the order of the structure's list, and are given only where an element's atoms differ by 0.05 e or more.", "A Bader charge is not an oxidation state: in a salt it's usually smaller, and in an alloy it also counts how the atoms share the space.", "Our own script averages the atoms' charges, and gives any maximum of the density on a bond between two like atoms of a non-metal or metalloid to those atoms."], "caution": "The crystal's structure or ground state is in some doubt; see the notes after the results.", "values": {"mean_charges_e": {"C": 0.22, "H": 0.13, "O": -0.85, "N": -0.5, "Br": -0.04}, "charges_of_unlike_sites_e": {"C1": 0.02, "C2": 0.56, "C3": 0.04, "C4": -0.03, "C5": -0.03, "C6": 0.25, "C7": -0.03, "C8": -0.03, "C9": -0.12, "C10": 0.44, "C11": 0.01, "C12": 1.5, "C13": 0.46, "C14": 0.01, "H1": 0.12, "H2": 0.06, "H3": 0.07, "H4": 0.05, "H5": 0.12, "H6": 0.14, "H7": 0.07, "H8": 0.04, "H9": 0.1, "H10": 0.5, "H11": 0.12, "O1": -0.47, "O2": -1.16, "O3": -1.23, "O4": -0.53, "N1": 0.34, "N2": -1.34}, "mean_basin_volumes_Å3": {"C": 9.6, "H": 5.7, "O": 15.6, "N": 10.0, "Br": 33.6}}, "structure": {"cell": {"a": 5.999, "b": 7.595, "c": 14.105, "alpha": 91.1, "beta": 85.85, "gamma": 78.97}, "sites": [["C", "2i", 0.0167, 0.0899, 0.1087], ["C", "2i", 0.0409, 0.3569, 0.3444], ["C", "2i", 0.0535, 0.4318, 0.2559], ["C", "2i", 0.1097, 0.0399, 0.7162], ["C", "2i", 0.1148, 0.9093, 0.2446], ["C", "2i", 0.1366, 0.4593, 0.7767], ["C", "2i", 0.1676, 0.6135, 0.601], ["C", "2i", 0.1765, 0.9772, 0.1573], ["C", "2i", 0.2073, 0.869, 0.8525], ["C", "2i", 0.2327, 0.1833, 0.4628], ["C", "2i", 0.2727, 0.9304, 0.7646], ["C", "2i", 0.276, 0.7851, 0.2997], ["C", "2i", 0.3477, 0.42, 0.721], ["C", "2i", 0.3566, 0.5036, 0.6337], ["H", "2i", 0.0663, 0.1457, 0.042], ["H", "2i", 0.1418, 0.0715, 0.4638], ["H", "2i", 0.1554, 0.0906, 0.6477], ["H", "2i", 0.1543, 0.285, 0.5172], ["H", "2i", 0.1851, 0.6752, 0.5329], ["H", "2i", 0.2117, 0.4058, 0.2115], ["H", "2i", 0.3505, 0.9469, 0.1258], ["H", "2i", 0.4105, 0.1355, 0.476], ["H", "2i", 0.447, 0.892, 0.7343], ["H", "2i", 0.4878, 0.7236, 0.1777], ["H", "2i", 0.5169, 0.481, 0.5912], ["O", "2i", 0.0872, 0.5745, 0.0877], ["O", "2i", 0.2373, 0.258, 0.3709], ["O", "2i", 0.2371, 0.7664, 0.3853], ["O", "2i", 0.2649, 0.292, 0.9055], ["N", "2i", 0.1023, 0.3883, 0.8705], ["N", "2i", 0.4656, 0.6944, 0.2472], ["Br", "2i", 0.4306, 0.7264, 0.9214]], "relaxed_in": "r²SCAN+rVV10", "starting_structure": "a measured one from the Crystallography Open Database"}, "ground_state": {"method": "r²SCAN+rVV10", "program": "our DFT code", "energy_above_hull_meV_per_atom": 369, "magnetic_order": "none"}, "notes_on_the_results": {"notes": ["The remaining notes are on the crystal's structure and ground state.", "In our tests on crystals of molecules, so narrow a gap in r²SCAN+rVV10 was typically 25 to 40% narrower than HSE06's, which may itself be too narrow."]}, "run_times": {"this_property": ["Our DFT code, r²SCAN+rVV10 single point with Bader charges (64 atoms, 80 k-points): 26 s on 16 vCPUs (AMD EPYC)."]}}